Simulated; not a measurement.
{"formula": "SnWO4", "space_group": "P2_13", "property": "surface energy and band edges", "of": {"face": "(2 0 1)", "termination": "O, with O at 0.10 Å, Sn (out of SnO) at 0.22 Å, O (out of SnO) at 0.72 Å and SnW at 1.33 Å beneath it as cut"}, "method": {"name": "r²SCAN on a slab, with HSE06 for the band edges that are marked so", "program": "dft", "known_error": "In our tests on ten faces, ionisation energies were on average 0.4 eV off in HSE06 and 0.8 in r²SCAN, and up to 1.1 and 1.7 too low (MgO), and seven faces' affinities 0.3 and 0.4 eV off on average, and up to 0.9 and 1.2; the surface energy is untested."}, "notes": ["The band edges are the crystal's own, and leave out the face's states in the gap.", "The cut isn't flat, but goes round some atoms.", "The cut breaks 3.3 Sn–O (2.18 Å) bonds per nm², besides 6.6 Sn–O (2.86 Å) contacts, for the two new faces together.", "The slab is bare and stoichiometric. A learned potential (PET-OMat) chose its cut and starting positions, from which r²SCAN relaxed it, with its middle held. A reconstruction may have been missed.", "The remaining notes are on the crystal's structure and ground state.", "A real form can lie above another if it is made at high pressure or temperature. DFT can also misrank two forms, as r²SCAN puts rutile above anatase, and hcp Co above bcc.", "In a wide-gap oxide of Ti, V, Nb, Ta, Mo or W, the gap in r²SCAN is typically 0 to 15% below the measured edge of absorption, by our tests.", "With spin–orbit coupling a gap in r²SCAN is usually too narrow, so it needn't be nearer the real one than the gap without."], "structure": {"cell": {"a": 7.361}, "sites": [["Sn", "4a", 0.3374, 0.3374, 0.3374], ["W", "4a", 0.6637, 0.6637, 0.6637], ["O", "4a", 0.8017, 0.8017, 0.8017], ["O", "12b", 0.0495, 0.3648, 0.2754]], "relaxed_in": "r²SCAN", "starting_structure": "a calculated one from the Open Quantum Materials Database", "slab": {"atoms": 144, "thickness_A": 19.8, "surface_cell": {"a": 7.36, "b": 16.46, "gamma": 90.0}}}, "values": {"surface_energy_J_per_m2": 0.24, "ionisation_energy_eV": 6.83, "electron_affinity_eV": 2.85, "ionisation_energy_hse06_eV": 7.22, "electron_affinity_hse06_eV": 2.5, "gap_at_face_eV": 3.59, "filled_surface_states_above_valence_top_eV": 0.11, "empty_surface_states_below_conduction_bottom_eV": 0.27, "tensile_surface_stress_averaged_over_directions_N_per_m": 0.1, "outer_atoms_move_out_from_slab_middle_A": {"O": -0.08}}, "ground_state": {"method": "r²SCAN", "program": "dft", "energy_above_hull_meV_per_atom": 28, "magnetic_order": "none"}, "notes_on_the_results": {"notes": ["The values leave out spin–orbit coupling, which takes the crystal's gap from 3.97 to 3.80 eV, and can move both band edges.", "The remaining notes are on the crystal's structure and ground state.", "Another structure of this formula, a measured one (COD 9007595) in space group Pnna, lies 26 meV per atom below the crystal."]}, "run_times": {"this_property": ["The learned potential PET-OMat, first guess at the structure, which DFT may not use (24 atoms): 12 s on 4 vCPUs (AMD EPYC).", "The learned potential PET-OMat, screening and relaxations of candidate slabs, 4 runs: from 3.0 min (at most 128 atoms, 1 face) to 7.2 min (at most 200 atoms, 3 faces) on 16 vCPUs, summing to 19 min.", "r²SCAN relaxation in a fixed cell, 6 runs (cell with vacuum): from 19 s (48 atoms, 6 k-points, 6 steps) to 2.5 min (144 atoms, 3 k-points, 8 steps) on 16 vCPUs, summing to 8.4 min.", "r²SCAN single point, 7 runs (cell with vacuum): from 21 s (48 atoms, 9 k-points) to 2.5 min (144 atoms, 6 k-points) on 16 vCPUs (Intel Xeon), summing to 6.0 min.", "r²SCAN single point, 5 runs: from 26 s (24 atoms, 36 k-points) to 54 s (48 atoms, 4 k-points, cell with vacuum) on 4 vCPUs (Intel Xeon), summing to 3.0 min.", "r²SCAN single point with band energies, 3 runs (cell with vacuum): from 1.8 min (72 atoms, 9 k-points, bands at 16 k-points) to 6.5 min (144 atoms, 6 k-points, bands at 14 k-points) on 16 vCPUs (Intel Xeon), summing to 11 min.", "r²SCAN single point with band energies (24 atoms, 3×3×3 k-mesh, bands at 1 k-point): 16 s on 4 vCPUs (Intel Xeon).", "HSE06 single point with band energies (24 atoms, 3×3×3 k-mesh, bands at 2 k-points): 41 s on 16 vCPUs (Intel Xeon).", "HSE06 single point, 3 runs (cell with vacuum): from 63 s (48 atoms, 4 k-points) to 4.1 min (96 atoms, 2 k-points) on 16 vCPUs (Intel Xeon), summing to 6.9 min.", "Together these used 14 vCPU-hours.", "These runs were for 3 cuts of its faces together."]}}